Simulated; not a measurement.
{"subject": "Diffusion of Ir along the coincidence interface of Cu(111) with Si-terminated 3C-SiC(111)", "series": ["Solutes and the host's own atoms diffusing along the coincidence interface of Cu(111) with Si-terminated 3C-SiC(111), in which the moving element changes", "Diffusion of Ir along interfaces of Cu (fcc), in which the liner or cap changes"], "method": "Plane-wave PAW r²SCAN, at a cutoff of 570 eV, with no spin–orbit coupling, zero-point energy, tunnelling or entropy. The periodic cell has 163 sites and one defect, 9.1 Å from its images. Its size is fixed, as are the atoms at its second interface, 14.4 Å away through the Cu and 10.3 Å on the other side. The perfect crystal's cell has 108 sites, and meshes that are about as dense. A learned potential proposed the defect's forms and the hops between them, some of several atoms at once, from 4.5 Å into the Cu, where heights are negative, to 1.0 Å beyond the interface. The guest wasn't tried on the sites of the SiC or inside that, where it may lie lower. An optimiser of ours then relaxed on r²SCAN's forces the forms that might be lowest, and the forms and saddles of the lowest routes, aiming at 0.03 eV/Å, on 6 k-points and with a Gaussian smearing of 0.25 eV. Those runs had no spin. It passed by those of the host's hops that the potential, corrected by the case's DFT results, put about 0.3 eV or more under their route's top. Hops in which atoms pass from site to site in a ring round the cell were left out. Each relaxed hop was traced from end to end, in steps that move no atom by more than about 1 Å, so a short one may have no points but its ends and its top. No frequencies were calculated. Each energy is a single point on 34 k-points, with a search for lower electronic states, extrapolated from a smearing of 0.15 eV. There the program solves a few k-points and interpolates to the rest, and the search's trials take a coarser mesh. The other methods are such single points on r²SCAN's deciding structures, on 34 k-points, scaled to their own volume of Cu: PBEsol (390 eV, lengths × 0.9964) and RPBE (390 eV, lengths × 1.0269). Lengths, charges and moments are r²SCAN's. A route is a chain of hops that carries Ir on without end, at least partly along the named direction, and its migration barrier is its highest point over that defect's lowest form. A guest and its vacancy or extra atom travel together, within about half the cell's width, so routes on which they part are left out. Each activation energy counts from the lowest state in its own cell, so where the interface binds the mover it can have a higher one than the crystal and still carry more. An activation energy adds the cost of forming that defect from the lowest state of Ir in the same cell, with the host's atoms taken from or given to the perfect crystal.", "known_errors": "In random cases without a gap, a second search, twice as hard and on another potential, changed the easiest direction's value by 0.03 eV on average (2% of the mean value), and by over 0.1 eV in 4 of 32, and the other direction's by 0.02 eV on average (1% of the mean value), and by over 0.1 eV in 3 of 32. In tests, mostly of metals' grain boundaries, a new search in a cell of about twice the area changed the easiest direction's value by 0.15 eV on average (8% of the mean value), and by over 0.1 eV in 7 of 12, and the other direction's by 0.13 eV on average (6% of the mean value), and by over 0.1 eV in 3 of 11. One ordered boundary or interface at 0 K isn't a real one, which is more disordered and has many routes.", "lab_check": "This sort missed its lab check, of activation energies along wires' interfaces. Differences between liners or caps were off by 0.39 eV, or 128% of their measured size. Real liners and caps are often amorphous, and ours are crystals.", "clean_interface": {"method": "r²SCAN", "surface_cells_of_wire_and_partner": [13, 9], "angle_between_their_shortest_lattice_vectors_deg": 13.9, "wire_strain_percent": 0, "partner_principal_strains_percent": [-1.4, -1.4], "wire_thickness_A": 14.4, "partner_thickness_A": 10.3, "wire_atoms_in_a_full_layer": 13, "wire_atoms_added_at_the_interface": 0, "wires_outer_layers": [{"atoms": 13, "spacing_from_the_partners_first_layer_A": 2.2}], "pairs_across_the_interface": {"Cu-C": {"shortest_A": 2.81}, "Cu-Si": {"shortest_A": 2.33, "within_2.92_A": {"pairs_per_nm2": 26.4, "mean_A": 2.55}}}, "work_of_separation_J_m2": 3.3, "work_of_parting_one_layer_within_the_wire_J_m2": 2.95, "found_by": "learned potentials' searches over translations and the number of the wire's atoms, with the lowest forms relaxed in r²SCAN. The orientation and termination were chosen, and the interface was kept sharp."}, "doubts": ["Some of these results are doubtful; see the notes after them."], "in_the_perfect_crystal": [{"defect": "Ir on a site", "searched": {"PET-MAD": {"starts": 5, "forms": 1}, "r²SCAN": {"forms": 1}}, "forms": [{"form": "A", "Ir": {"neighbours_A": {"Cu": [2.56, 2.56, 2.56, 2.56, 2.56, 2.56, 2.56, 2.56, 2.56, 2.56, 2.56, 2.56]}, "next_atom_beyond_those_A": 3.58, "Voronoi_volume_A3": 11.9, "from_the_nearest_Cu_site_A": 0.0, "Bader_charge_e": -0.68}, "over_the_lowest_form_eV": {"r²SCAN": 0.0}}], "lowest_form_over_the_lowest_state_of_Ir_here_eV": {"r²SCAN": 0.0, "PBEsol": 0.0, "RPBE": 0.0}}, {"defect": "Ir in place of Cu, with one Cu vacancy", "searched": {"PET-MAD": {"starts": 20, "forms": 6, "paths": 9}, "r²SCAN": {"forms": 6, "paths": 1}}, "forms": [{"form": "A", "Ir": {"neighbours_A": {"Cu": [2.55, 2.55, 2.55, 2.55, 2.56, 2.56, 2.56, 2.56, 2.56, 2.57, 2.57, 2.57]}, "next_atom_beyond_those_A": 3.58, "Voronoi_volume_A3": 11.8, "from_the_nearest_Cu_site_A": 0.01, "Bader_charge_e": -0.69}, "emptiest_Cu_site_before_it_was_emptied": {"neighbours_A": {"Cu": [2.53, 2.53, 2.53, 2.53, 2.53, 2.53, 2.53, 2.53, 2.53, 2.53, 2.53, 2.53]}, "next_atom_beyond_those_A": 3.58, "Voronoi_volume_A3": 11.4}, "nearest_atom_to_that_site_now_A": 2.49, "Ir_to_that_A": 3.56, "over_the_lowest_form_eV": {"r²SCAN": 0.0}}, {"form": "B", "Ir": {"neighbours_A": {"Cu": [2.56, 2.56, 2.56, 2.56, 2.56, 2.56, 2.56, 2.56, 2.57, 2.57, 2.57, 2.57]}, "next_atom_beyond_those_A": 3.58, "Voronoi_volume_A3": 11.9, "from_the_nearest_Cu_site_A": 0.01, "Bader_charge_e": -0.68}, "emptiest_Cu_site_before_it_was_emptied": {"neighbours_A": {"Cu": [2.53, 2.53, 2.53, 2.53, 2.53, 2.53, 2.53, 2.53, 2.53, 2.53, 2.53, 2.53]}, "next_atom_beyond_those_A": 3.58, "Voronoi_volume_A3": 11.4}, "nearest_atom_to_that_site_now_A": 2.48, "Ir_to_that_A": 6.68, "over_the_lowest_form_eV": {"r²SCAN": 0.03}}, {"form": "C", "Ir": {"neighbours_A": {"Cu": [2.55, 2.55, 2.56, 2.56, 2.56, 2.56, 2.56, 2.56, 2.56, 2.56, 2.57, 2.57]}, "next_atom_beyond_those_A": 3.57, "Voronoi_volume_A3": 11.9, "from_the_nearest_Cu_site_A": 0.01, "Bader_charge_e": -0.68}, "emptiest_Cu_site_before_it_was_emptied": {"neighbours_A": {"Cu": [2.53, 2.53, 2.53, 2.53, 2.53, 2.53, 2.53, 2.53, 2.53, 2.53, 2.53, 2.53]}, "next_atom_beyond_those_A": 3.58, "Voronoi_volume_A3": 11.4}, "nearest_atom_to_that_site_now_A": 2.49, "Ir_to_that_A": 5.65, "over_the_lowest_form_eV": {"r²SCAN": 0.07}}, {"form": "D", "Ir": {"neighbours_A": {"Cu": [2.52, 2.53, 2.53, 2.53, 2.55, 2.55, 2.57, 2.57, 2.58, 2.58, 2.58]}, "next_atom_beyond_those_A": 3.52, "Voronoi_volume_A3": 12.7, "from_the_nearest_Cu_site_A": 0.05, "Bader_charge_e": -0.65}, "emptiest_Cu_site_before_it_was_emptied": {"neighbours_A": {"Cu": [2.53, 2.53, 2.53, 2.53, 2.53, 2.53, 2.53, 2.53, 2.53, 2.53, 2.53, 2.53]}, "next_atom_beyond_those_A": 3.58, "Voronoi_volume_A3": 11.4}, "nearest_atom_to_that_site_now_A": 2.48, "Ir_to_that_A": 2.48, "over_the_lowest_form_eV": {"r²SCAN": 0.12}}], "lowest_form_over_the_lowest_state_of_Ir_here_eV": {"r²SCAN": 1.1, "PBEsol": 1.21, "RPBE": 0.95}, "main_hops": [{"hop": 1, "between_forms": ["D", "D"], "atoms_that_move_A": [["Ir", 2.44]], "Ir_at_the_top": {"neighbours_A": {"Cu": [2.41, 2.42, 2.42, 2.42, 2.71, 2.71, 2.71, 2.71]}, "next_atom_beyond_those_A": 3.29, "Voronoi_volume_A3": 14.8, "Bader_charge_e": -0.54}, "top_over_its_two_ends_eV": {"r²SCAN": [1.42, 1.42]}, "top_over_the_lowest_form_eV": {"r²SCAN": 1.53}}], "lowest_route_in_any_direction": {"hops_in_a_repeat": 4, "repeat_A": 2.53, "highest_hop": 1, "migration_barrier_eV": {"r²SCAN": 1.53, "PBEsol": 1.52, "RPBE": 1.41}}}, {"defect": "Ir as an interstitial, or on a site beside an interstitial Cu atom", "not_calculated": "The learned potential put this defect's forms, and any routes that it found, over 1 eV above another's."}], "at_the_interface": [{"defect": "Ir on a site", "searched": {"PET-MAD": {"starts": 26, "forms": 10}, "r²SCAN": {"forms": 4}}, "forms": [{"form": "A", "Ir": {"height_A": -0.64, "neighbours_A": {"C": [2.41], "Si": [2.46, 2.48, 2.6], "Cu": [2.59, 2.6, 2.6, 2.63, 2.65, 2.67, 2.81, 2.82, 2.87]}, "next_atom_beyond_those_A": 3.77, "Voronoi_volume_A3": 12.6, "from_the_nearest_Cu_site_A": 0.47, "Bader_charge_e": -0.89}, "over_the_lowest_form_eV": {"r²SCAN": 0.0}}], "lowest_form_over_the_lowest_state_of_Ir_here_eV": {"r²SCAN": 0.0, "PBEsol": 0.0, "RPBE": 0.0}}, {"defect": "Ir in place of Cu, with one Cu vacancy", "searched": {"PET-MAD": {"starts": 240, "forms": 210, "paths": 231}, "r²SCAN": {"forms": 22, "paths": 13, "further_tops_looked_at": 5}}, "forms": [{"form": "A", "Ir": {"height_A": -0.62, "neighbours_A": {"C": [2.38], "Si": [2.46, 2.49, 2.49], "Cu": [2.56, 2.61, 2.62, 2.69, 2.72, 2.76, 2.79, 2.92]}, "next_atom_beyond_those_A": 3.72, "Voronoi_volume_A3": 13.4, "from_the_nearest_Cu_site_A": 0.53, "Bader_charge_e": -0.91}, "emptiest_Cu_site_before_it_was_emptied": {"height_A": -1.14, "neighbours_A": {"Si": [2.38], "Cu": [2.47, 2.5, 2.52, 2.52, 2.53, 2.54, 2.54, 2.57, 2.58]}, "next_atom_beyond_those_A": 3.06, "Voronoi_volume_A3": 12.3}, "nearest_atom_to_that_site_now_A": 2.24, "Ir_to_that_A": 2.27, "over_the_lowest_form_eV": {"r²SCAN": 0.0}}, {"form": "B", "Ir": {"height_A": -0.63, "neighbours_A": {"C": [2.39], "Si": [2.41, 2.46, 2.59], "Cu": [2.58, 2.61, 2.63, 2.66, 2.69, 2.71, 2.82, 2.86]}, "next_atom_beyond_those_A": 3.76, "Voronoi_volume_A3": 13.2, "from_the_nearest_Cu_site_A": 0.49, "Bader_charge_e": -0.97}, "emptiest_Cu_site_before_it_was_emptied": {"height_A": -1.16, "neighbours_A": {"Si": [2.39], "Cu": [2.47, 2.49, 2.52, 2.52, 2.53, 2.54, 2.54, 2.55, 2.57]}, "next_atom_beyond_those_A": 3.22, "Voronoi_volume_A3": 12.3}, "nearest_atom_to_that_site_now_A": 2.29, "Ir_to_that_A": 2.53, "over_the_lowest_form_eV": {"r²SCAN": 0.03}}, {"form": "C", "Ir": {"height_A": -0.67, "neighbours_A": {"C": [2.43], "Si": [2.46, 2.47, 2.65], "Cu": [2.58, 2.6, 2.61, 2.66, 2.67, 2.67, 2.76, 2.79, 2.85]}, "next_atom_beyond_those_A": 3.76, "Voronoi_volume_A3": 12.7, "from_the_nearest_Cu_site_A": 0.44, "Bader_charge_e": -0.88}, "emptiest_Cu_site_before_it_was_emptied": {"height_A": -1.07, "neighbours_A": {"Cu": [2.47, 2.51, 2.51, 2.54, 2.55, 2.56, 2.57, 2.57, 2.58], "Si": [2.6, 2.74]}, "next_atom_beyond_those_A": 3.11, "Voronoi_volume_A3": 12.4}, "nearest_atom_to_that_site_now_A": 2.32, "Ir_to_that_A": 4.2, "over_the_lowest_form_eV": {"r²SCAN": 0.04}}, {"form": "D", "Ir": {"height_A": -0.89, "neighbours_A": {"Si": [2.52, 2.59, 2.59], "Cu": [2.53, 2.56, 2.58, 2.61, 2.63, 2.64, 2.7, 2.73]}, "next_atom_beyond_those_A": 3.19, "Voronoi_volume_A3": 13.2, "from_the_nearest_Cu_site_A": 0.39, "Bader_charge_e": -0.97}, "emptiest_Cu_site_before_it_was_emptied": {"height_A": -1.16, "neighbours_A": {"Si": [2.39], "Cu": [2.47, 2.49, 2.52, 2.52, 2.53, 2.54, 2.54, 2.55, 2.57]}, "next_atom_beyond_those_A": 3.22, "Voronoi_volume_A3": 12.3}, "nearest_atom_to_that_site_now_A": 2.26, "Ir_to_that_A": 2.26, "over_the_lowest_form_eV": {"r²SCAN": 0.21}}, {"form": "E", "Ir": {"height_A": -1.16, "neighbours_A": {"Si": [2.35], "Cu": [2.5, 2.53, 2.53, 2.55, 2.56, 2.56, 2.58, 2.59]}, "next_atom_beyond_those_A": 3.23, "Voronoi_volume_A3": 13.7, "from_the_nearest_Cu_site_A": 0.09, "Bader_charge_e": -1.06}, "emptiest_Cu_site_before_it_was_emptied": {"height_A": -1.07, "neighbours_A": {"Cu": [2.47, 2.51, 2.51, 2.54, 2.55, 2.56, 2.57, 2.57, 2.58], "Si": [2.6, 2.74]}, "next_atom_beyond_those_A": 3.11, "Voronoi_volume_A3": 12.4}, "nearest_atom_to_that_site_now_A": 2.39, "Ir_to_that_A": 2.47, "over_the_lowest_form_eV": {"r²SCAN": 0.46}}], "lowest_form_over_the_lowest_state_of_Ir_here_eV": {"r²SCAN": 0.88, "PBEsol": 0.98, "RPBE": 0.83}, "main_hops": [{"hop": 1, "between_forms": ["one that isn't listed", "one that isn't listed"], "atoms_that_move_A": [["Cu", 2.74]], "Cu_at_the_top": {"height_A": -1.1, "neighbours_A": {"Cu": [2.26, 2.36, 2.7, 2.71], "Si": [2.42], "Ir": [2.47]}, "next_atom_beyond_those_A": 2.99, "Voronoi_volume_A3": 15.5, "Bader_charge_e": 0.08}, "top_over_the_lowest_form_eV": {"r²SCAN": 1.18}}, {"hop": 2, "between_forms": ["one that isn't listed", "one that isn't listed"], "atoms_that_move_A": [["Ir", 1.93]], "Ir_at_the_top": {"height_A": -0.88, "neighbours_A": {"Si": [2.37, 2.49], "Cu": [2.39, 2.46, 2.52]}, "next_atom_beyond_those_A": 2.86, "Voronoi_volume_A3": 15.2, "Bader_charge_e": -1.09}, "top_over_the_lowest_form_eV": {"r²SCAN": 1.24}}, {"hop": 3, "between_forms": ["D", "E"], "atoms_that_move_A": [["Ir", 2.17]], "Ir_at_the_top": {"height_A": -0.6, "neighbours_A": {"C": [2.36], "Si": [2.39, 2.4, 2.66], "Cu": [2.41, 2.54, 2.64, 2.88]}, "next_atom_beyond_those_A": 2.98, "Voronoi_volume_A3": 15.1, "Bader_charge_e": -0.91}, "top_over_its_two_ends_eV": {"r²SCAN": [1.04, 0.79]}, "top_over_the_lowest_form_eV": {"r²SCAN": 1.25}}], "lowest_route_along_[-101]": {"hops_in_a_repeat": 17, "repeat_A": {"[-101]": 8.85, "[1-21]": 2.19}, "highest_hop": 3, "migration_barrier_eV": {"r²SCAN": 1.25, "PBEsol": 1.27, "RPBE": 1.12}}, "lowest_route_along_[1-21]": {"hops_in_a_repeat": 17, "repeat_A": {"[-101]": 8.85, "[1-21]": 2.19}, "highest_hop": 3, "migration_barrier_eV": {"r²SCAN": 1.25, "PBEsol": 1.27, "RPBE": 1.12}}}, {"defect": "Ir as an interstitial, or on a site beside an interstitial Cu atom", "not_calculated": "The learned potential put this defect's forms, and any routes that it found, over 1 eV above another's."}], "result": {"in the perfect crystal": {"carried_in_r²SCAN_by": "Ir in place of Cu, with one Cu vacancy", "activation_energy_eV": {"r²SCAN": 2.64, "PBEsol": 2.73, "RPBE": 2.36}}, "along [-101]": {"carried_in_r²SCAN_by": "Ir in place of Cu, with one Cu vacancy", "activation_energy_eV": {"r²SCAN": 2.13, "PBEsol": 2.25, "RPBE": 1.95}}, "along [1-21]": {"carried_in_r²SCAN_by": "Ir in place of Cu, with one Cu vacancy", "activation_energy_eV": {"r²SCAN": 2.13, "PBEsol": 2.25, "RPBE": 1.95}}, "segregation_energy_eV_negative_if_bound": {"r²SCAN": -0.54, "PBEsol": -0.54, "RPBE": -0.47}, "easiest_top_over_the_lowest_state_in_the_perfect_crystal_eV": {"r²SCAN": 1.59, "PBEsol": 1.71, "RPBE": 1.48}, "easiest_direction_less_the_perfect_crystal_eV": {"r²SCAN": -0.51, "PBEsol": -0.48, "RPBE": -0.41}, "agreement": "The methods agree on the sign. In r²SCAN, PBEsol and RPBE the activation energy is lower along the interface. They span 0.10 eV, or 20% of the largest.", "with_the_segregation_energy_counted": {"about": "That difference plus the segregation energy is the change in the activation energy of the flux of Ir, while it's dilute and in equilibrium with the perfect crystal. A strongly bound one soon fills its sites, and then gains less.", "easiest_direction_less_the_perfect_crystal_eV": {"r²SCAN": -1.05, "PBEsol": -1.02, "RPBE": -0.87}, "agreement": "The methods agree on the sign. In r²SCAN, PBEsol and RPBE that flux has a lower activation energy along the interface. They span 0.18 eV, or 17% of the largest."}, "log10_rates": {"about": "The common logarithm of (kT/h) exp(−E/kT), per second, with that activation energy as E. The prefactor is assumed, and entropies and correlation are left out, so it may be off by a few powers of ten.", "at_100_C": {"easiest direction": {"r²SCAN": -15.9, "PBEsol": -17.5, "RPBE": -13.4, "spread": 4.1}, "perfect crystal": {"r²SCAN": -22.8, "PBEsol": -24.0, "RPBE": -19.0, "spread": 5.0}}, "at_400_C": {"easiest direction": {"r²SCAN": -2.8, "PBEsol": -3.7, "RPBE": -1.5, "spread": 2.2}, "perfect crystal": {"r²SCAN": -6.6, "PBEsol": -7.3, "RPBE": -4.5, "spread": 2.8}}}}, "structures": {"of": "Ir in place of Cu, with one Cu vacancy, at the interface, relaxed in r²SCAN", "cell_A": [[8.8487, 2.1895, 0.0], [-6.3205, 6.5684, 0.0], [0.0, 0.0, 24.6907]], "interface_at_z_A": 12.35, "symbols": "Si Si Si Si Si Si Si Si Si C C C C C C C C C Cu Cu Cu Cu Cu Cu Cu Cu Cu Cu Cu Cu Cu Si Si Si Si Si Si Si Si Si C C C C C C C C C Si Si Si Si Si Si Si Si Si C C C C C C C C C Si Si Si Si Si Si Si Si Si C C C C C C C C C Cu Cu Cu Cu Cu Cu Cu Cu Cu Cu Cu Cu Cu Cu Cu Cu Cu Cu Cu Cu Cu Cu Cu Cu Cu Cu Cu Cu Cu Cu Cu Cu Cu Cu Cu Cu Cu Cu Cu Cu Cu Cu Cu Cu Cu Cu Cu Cu Cu Cu Cu Cu Cu Cu Cu Cu Cu Cu Cu Cu Cu Cu Cu Cu Cu Cu Cu Cu Cu Cu Cu Cu Cu Cu Cu Cu Ir", "lowest_form_A": [[-2.1, 2.19, 21.06], [-6.31, 6.56, 21.04], [0.85, 2.91, 21.06], [-4.21, 4.38, 21.06], [-3.35, 7.3, 21.06], [3.8, 3.65, 21.06], [-1.25, 5.11, 21.08], [5.92, 1.46, 21.06], [1.69, 5.83, 21.06], [-0.83, 3.4, 21.69], [1.28, 1.2, 21.67], [2.11, 4.13, 21.62], [-2.94, 5.59, 21.69], [4.23, 1.94, 21.62], [5.06, 4.87, 21.62], [0.01, 6.33, 21.69], [7.19, 2.69, 21.67], [2.94, 7.06, 21.67], [5.03, 4.46, 23.58], [3.69, 6.58, 23.55], [-6.31, 6.56, 23.5], [-1.25, 2.24, 23.5], [-2.57, 4.43, 23.49], [-3.74, 6.54, 23.5], [1.32, 2.08, 23.55], [-0.01, 4.31, 23.49], [-1.18, 6.58, 23.49], [3.9, 2.17, 23.58], [2.48, 4.3, 23.58], [1.23, 6.54, 23.5], [6.4, 2.28, 23.55], [2.9, 0.74, 13.48], [-1.28, 5.1, 13.42], [-0.47, 8.04, 13.42], [0.81, 2.96, 13.44], [1.68, 5.87, 13.43], [-6.34, 6.58, 13.41], [3.78, 3.69, 13.49], [-4.22, 4.4, 13.44], [6.73, 4.4, 13.42], [4.18, 1.96, 14.1], [-0.02, 6.34, 14.07], [7.13, 2.67, 14.04], [2.08, 4.16, 14.11], [2.94, 7.07, 14.11], [1.23, 1.24, 14.09], [5.05, 4.89, 14.11], [-2.96, 5.61, 14.1], [-0.86, 3.42, 14.12], [-2.96, 5.61, 16.0], [-0.86, 3.42, 16.0], [-0.01, 6.34, 15.98], [1.25, 1.23, 15.99], [2.1, 4.16, 16.01], [2.95, 7.07, 15.99], [4.2, 1.96, 16.02], [5.05, 4.88, 16.01], [7.15, 2.68, 15.96], [-1.69, 6.82, 16.62], [0.41, 4.64, 16.63], [1.26, 7.55, 16.61], [2.52, 2.44, 16.62], [3.36, 5.37, 16.63], [-4.64, 6.1, 16.62], [5.47, 3.17, 16.61], [-2.54, 3.91, 16.64], [-0.44, 1.71, 16.61], [-2.53, 3.9, 18.53], [-0.43, 1.7, 18.51], [0.42, 4.63, 18.53], [-4.64, 6.09, 18.52], [2.53, 2.44, 18.53], [3.37, 5.36, 18.53], [-1.68, 6.82, 18.53], [5.48, 3.17, 18.52], [1.26, 7.55, 18.51], [-1.26, 5.11, 19.16], [0.84, 2.92, 19.14], [1.68, 5.85, 19.15], [-3.37, 7.3, 19.15], [3.79, 3.65, 19.14], [-4.22, 4.39, 19.15], [-0.41, 8.03, 19.15], [-2.1, 2.19, 19.14], [-6.32, 6.57, 19.14], [6.35, 3.64, 0.92], [5.08, 5.84, 0.91], [-5.01, 5.83, 0.91], [0.02, 1.43, 0.91], [-1.25, 3.63, 0.89], [-2.47, 5.84, 0.89], [2.59, 1.44, 0.92], [1.29, 3.6, 0.91], [0.05, 5.79, 0.89], [5.13, 1.44, 0.91], [3.83, 3.63, 0.93], [2.56, 5.8, 0.92], [1.32, 7.99, 0.91], [7.66, 2.88, 2.99], [-2.46, 2.89, 2.99], [-3.71, 5.08, 2.97], [1.34, 0.69, 2.98], [0.06, 2.87, 2.99], [-1.19, 5.07, 2.97], [-2.44, 7.26, 2.97], [2.6, 2.87, 2.99], [1.34, 5.06, 2.98], [0.09, 7.25, 2.98], [5.14, 2.88, 2.99], [3.87, 5.07, 2.99], [2.61, 7.26, 2.98], [-2.42, 4.33, 5.05], [-3.67, 6.52, 5.04], [1.37, 2.12, 5.05], [0.11, 4.32, 5.06], [-1.14, 6.51, 5.06], [3.91, 2.13, 5.06], [2.64, 4.3, 5.05], [1.38, 6.5, 5.04], [6.42, 2.12, 5.06], [5.16, 4.32, 5.06], [3.91, 6.51, 5.04], [-6.21, 6.51, 5.04], [-1.17, 2.13, 5.06], [-1.13, 3.57, 7.12], [-2.37, 5.79, 7.14], [2.68, 1.38, 7.13], [1.42, 3.54, 7.13], [0.15, 5.76, 7.12], [5.2, 1.39, 7.18], [3.94, 3.55, 7.16], [2.69, 5.74, 7.09], [1.4, 7.94, 7.1], [6.43, 3.56, 7.15], [5.2, 5.76, 7.11], [-4.9, 5.76, 7.08], [0.14, 1.38, 7.1], [0.17, 2.8, 9.17], [-1.08, 5.01, 9.18], [-2.32, 7.23, 9.28], [2.74, 2.79, 9.28], [1.45, 4.98, 9.15], [0.19, 7.21, 9.22], [5.24, 2.8, 9.37], [3.98, 5.0, 9.18], [2.71, 7.19, 9.1], [7.74, 2.82, 9.13], [-2.37, 2.82, 9.18], [-3.6, 5.02, 9.14], [1.43, 0.63, 9.14], [1.4, 2.09, 11.27], [0.2, 4.23, 11.28], [-1.01, 6.36, 11.28], [2.75, 4.28, 11.29], [1.52, 6.41, 11.16], [5.3, 4.32, 11.34], [4.01, 6.5, 11.18], [-6.19, 6.46, 11.11], [-1.12, 2.04, 11.21], [-2.33, 4.28, 11.27], [-3.64, 6.46, 11.21], [4.12, 2.02, 11.72]], "top_of_the_easiest_route_A": [[-2.1, 2.19, 21.06], [-6.31, 6.56, 21.04], [0.85, 2.91, 21.06], [-4.21, 4.38, 21.06], [-3.35, 7.3, 21.06], [3.8, 3.65, 21.06], [-1.25, 5.11, 21.08], [5.92, 1.46, 21.06], [1.69, 5.83, 21.06], [-0.83, 3.4, 21.69], [1.28, 1.2, 21.67], [2.11, 4.13, 21.62], [-2.94, 5.59, 21.69], [4.23, 1.94, 21.62], [5.06, 4.87, 21.62], [0.01, 6.33, 21.69], [7.19, 2.69, 21.67], [2.94, 7.06, 21.67], [5.03, 4.46, 23.58], [3.69, 6.58, 23.55], [-6.31, 6.56, 23.5], [-1.25, 2.24, 23.5], [-2.57, 4.43, 23.49], [-3.74, 6.54, 23.5], [1.32, 2.08, 23.55], [-0.01, 4.31, 23.49], [-1.18, 6.58, 23.49], [3.9, 2.17, 23.58], [2.48, 4.3, 23.58], [1.23, 6.54, 23.5], [6.4, 2.28, 23.55], [3.01, 0.67, 13.44], [-1.22, 5.0, 13.46], [-0.38, 7.94, 13.42], [0.9, 2.85, 13.44], [1.78, 5.74, 13.49], [-6.24, 6.51, 13.41], [3.83, 3.58, 13.45], [-4.15, 4.31, 13.45], [6.78, 4.3, 13.42], [4.27, 1.88, 14.11], [0.06, 6.25, 14.08], [7.22, 2.59, 14.06], [2.16, 4.05, 14.14], [3.01, 6.99, 14.09], [1.32, 1.15, 14.11], [5.11, 4.79, 14.11], [-2.89, 5.53, 14.1], [-0.8, 3.32, 14.1], [-2.91, 5.54, 16.0], [-0.81, 3.34, 16.0], [0.04, 6.26, 16.01], [1.31, 1.16, 16.0], [2.15, 4.07, 16.02], [3.0, 7.0, 16.0], [4.26, 1.89, 16.0], [5.1, 4.81, 16.01], [7.2, 2.62, 15.98], [-1.64, 6.76, 16.62], [0.46, 4.56, 16.63], [1.3, 7.48, 16.6], [2.57, 2.37, 16.64], [3.41, 5.3, 16.63], [-4.59, 6.03, 16.62], [5.52, 3.11, 16.62], [-2.49, 3.84, 16.63], [-0.39, 1.64, 16.61], [-2.5, 3.86, 18.53], [-0.4, 1.67, 18.51], [0.44, 4.58, 18.53], [-4.61, 6.05, 18.52], [2.56, 2.4, 18.53], [3.4, 5.32, 18.53], [-1.65, 6.78, 18.53], [5.51, 3.13, 18.52], [1.29, 7.51, 18.52], [-1.24, 5.08, 19.16], [0.86, 2.88, 19.15], [1.7, 5.81, 19.14], [-3.34, 7.26, 19.15], [3.82, 3.62, 19.14], [-4.19, 4.36, 19.15], [-0.39, 8.0, 19.15], [-2.08, 2.16, 19.15], [-6.3, 6.54, 19.14], [6.28, 3.74, 0.92], [5.01, 5.95, 0.9], [-5.09, 5.94, 0.91], [-0.04, 1.54, 0.91], [-1.32, 3.73, 0.88], [-2.54, 5.94, 0.89], [2.52, 1.54, 0.92], [1.22, 3.7, 0.91], [-0.02, 5.9, 0.89], [5.06, 1.54, 0.92], [3.77, 3.73, 0.92], [2.49, 5.91, 0.92], [1.25, 8.1, 0.92], [7.52, 3.08, 2.98], [-2.6, 3.09, 2.96], [-3.86, 5.28, 2.97], [1.2, 0.9, 2.98], [-0.07, 3.08, 2.96], [-1.33, 5.28, 2.96], [-2.58, 7.46, 3.0], [2.47, 3.08, 2.98], [1.2, 5.27, 2.98], [-0.05, 7.45, 3.0], [5.01, 3.08, 2.99], [3.73, 5.28, 2.98], [2.47, 7.46, 3.0], [-2.64, 4.63, 5.04], [-3.89, 6.8, 5.06], [1.17, 2.44, 5.02], [-0.11, 4.63, 5.04], [-1.35, 6.8, 5.08], [3.71, 2.43, 5.05], [2.43, 4.62, 5.04], [1.17, 6.8, 5.09], [6.24, 2.42, 5.06], [4.96, 4.63, 5.03], [3.69, 6.81, 5.06], [-6.42, 6.81, 5.06], [-1.37, 2.44, 5.02], [-1.42, 4.0, 7.1], [-2.64, 6.16, 7.17], [2.4, 1.78, 7.06], [1.12, 3.98, 7.08], [-0.13, 6.15, 7.21], [4.95, 1.78, 7.15], [3.68, 3.98, 7.09], [2.39, 6.14, 7.17], [1.13, 8.33, 7.16], [6.19, 3.99, 7.09], [4.92, 6.17, 7.12], [-5.2, 6.15, 7.13], [-0.14, 1.79, 7.06], [-0.2, 3.34, 9.1], [-1.38, 5.54, 9.34], [-2.72, 7.75, 9.14], [2.36, 3.35, 9.09], [1.08, 5.49, 9.32], [-0.14, 7.68, 9.34], [4.92, 3.34, 9.15], [3.67, 5.52, 9.19], [2.36, 7.66, 9.22], [7.42, 3.32, 9.13], [-2.69, 3.37, 9.18], [-3.95, 5.55, 9.2], [1.07, 1.18, 9.1], [1.0, 2.94, 11.14], [-1.79, 7.32, 11.32], [3.54, 2.9, 11.18], [2.45, 5.01, 11.26], [6.12, 2.68, 11.26], [4.94, 4.94, 11.41], [3.68, 7.15, 11.31], [-6.52, 7.03, 11.15], [-1.44, 2.64, 11.19], [-2.64, 4.92, 11.34], [-4.12, 7.23, 11.21], [0.15, 5.95, 11.74]]}, "notes_on_the_results": {"doubts": ["For Ir in place of Cu, with one Cu vacancy, at the interface: at its highest point in either direction the two sides have sheared by 0.6 Å, which one defect couldn't do to a wide interface, so that barrier may depend on the cell's width."]}, "run_times": ["search for forms and paths on the learned potential PET-MAD, 16 runs (107 to 163 atoms): 2 to 4,444 s each on 8 vCPUs (AMD EPYC, Intel Xeon).", "search for forms and paths on the learned potential PET-MAD, 2 runs (162 to 164 atoms): 1,879 to 8,869 s each on 16 vCPUs (AMD EPYC).", "force constants on the learned potential PET-MAD, from which DFT's optimiser starts, 9 runs (162 to 163 atoms): 71 to 444 s each on 8 vCPUs (AMD EPYC, Intel Xeon).", "r²SCAN relaxations of forms, paths and saddles in the DFT code, 11 runs (162 to 163 atoms): 12 to 159 s each on one H100.", "r²SCAN single point, with a search for lower electronic states, in the DFT code, 16 runs (107 to 163 atoms): 41 to 64 s each on one H100.", "PBEsol stresses of the perfect crystal, for its lattice, in the DFT code (1 atoms): 4 s on 16 vCPUs (AMD EPYC).", "PBEsol single point, with a search for lower electronic states, in the DFT code, 5 runs (162 to 163 atoms): 25 to 39 s each on one H100.", "RPBE stresses of the perfect crystal, for its lattice, in the DFT code (1 atoms): 5 s on 16 vCPUs (AMD EPYC).", "RPBE single point, with a search for lower electronic states, in the DFT code, 5 runs (162 to 163 atoms): 25 to 33 s each on one H100.", "PBEsol single point, with a search for lower electronic states, in the DFT code (163 atoms): 28 s on one H200.", "RPBE single point, with a search for lower electronic states, in the DFT code (163 atoms): 33 s on one H200.", "r²SCAN relaxations of forms, paths and saddles in the DFT code, 7 runs (107 to 108 atoms): 283 to 563 s each on 8 vCPUs (AMD EPYC 9755).", "PBEsol single point, with a search for lower electronic states, in the DFT code, 5 runs (107 to 108 atoms): 364 to 824 s each on 8 vCPUs (AMD EPYC, AMD EPYC 9755).", "RPBE single point, with a search for lower electronic states, in the DFT code, 5 runs (107 to 108 atoms): 389 to 1,018 s each on 8 vCPUs (AMD EPYC, AMD EPYC 9755).", "r²SCAN single point, with a search for lower electronic states, in the DFT code (108 atoms): 474 s on 16 vCPUs (AMD EPYC)."]}